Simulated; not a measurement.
{"formula": "CsPbAsO4", "space_group": "P2_1/m", "property": "point defect", "of": {"defect": "Mo on As's site"}, "method": {"name": "HSE06 supercell at one k-point, with the atoms held where r²SCAN left them after a search in PBEsol, and corrected for its size", "program": "VASP 6.6.1, with our DFT code for the band gap and the permittivities, and pydefect 0.10.1 for the correction"}, "notes": ["Charges from +1 to −3 were calculated, in a supercell of 56 atoms whose images lie 10.3 Å apart. There, at one mean-value k-point, away from Γ, VASP relaxed 21 defect structures with PBEsol, and then, with r²SCAN, the best at each charge that the defect held. A relaxation stops, often at its first step in the second functional, once it is predicted to gain under 4 meV more in the first or 8 meV in the second, and that gain is counted. One that runs out of steps may have up to 50 meV left. The size correction (after Kumagai and Oba) uses a static permittivity of 6.4 to 10.9 by axis.", "Only the nearest neighbours are listed, so longer bonds may be left out.", "The remaining notes are on the crystal's structure and ground state.", "The gap in r²SCAN is typically 20 to 30% too narrow, by our tests.", "With spin–orbit coupling a gap in r²SCAN is usually too narrow, so it needn't be nearer the real one than the gap without."], "caution": "Some of these results are doubtful; see the notes after them.", "values": {"host_band_gap_eV": 4.73, "stable_charges": [1, 0, -1, -2], "further_charges_may_be_stable": true, "transition_levels": [{"charges": "+1/0", "above_valence_band_eV": 3.6, "below_conduction_band_eV": 1.13}, {"charges": "0/-1", "above_valence_band_eV": 3.96, "below_conduction_band_eV": 0.77}, {"charges": "-1/-2", "above_valence_band_eV": 4.39, "below_conduction_band_eV": 0.34}]}, "structure": {"cell": {"a": 6.554, "b": 6.004, "c": 8.106, "beta": 111.72}, "sites": [["Cs", "2e", 0.1963, 0.25, 0.4604], ["Pb", "2e", 0.2837, 0.25, 0.9967], ["As", "2e", 0.7668, 0.25, 0.8188], ["O", "2e", 0.9143, 0.25, 0.6882], ["O", "2e", 0.9483, 0.25, 0.0346], ["O", "4f", 0.3977, 0.5214, 0.2165]], "relaxed_in": "r²SCAN", "starting_structure": "a calculated one from the Alexandria database"}, "ground_state": {"method": "r²SCAN", "program": "our DFT code", "energy_above_hull_meV_per_atom": 18, "magnetic_order": "none"}, "notes_on_the_results": {"notes": ["VASP then ran HSE06 on five of the defect's structures and on the perfect cell, with the atoms held. Those are the states that were stable in r²SCAN or might become so, with any other spin that lay lowest in PBEsol but that neither of the two could hold, and the hybrid hasn't tested any other charge. The valence-band top is the perfect cell's highest level, moved by r²SCAN's step from its k-point to the true top, and the gap of 4.7 eV is HSE06's by our DFT code. These values leave out spin–orbit coupling, which narrows the ground state's gap by 0.23 eV.", "The study in r²SCAN has these doubts. At a charge of −3, but for the move of the conduction-band bottom to HSE06's, electrons are bound hardly more deeply than in the perfect crystal, if at all, and may lie on the host. So that charge isn't counted. Whether a charge more negative than −2 is stable isn't known, since that turns on an energy that this method can't give. The hybrid ran only on its structures, so a level beside a charge of −3 isn't settled here either.", "As the Fermi level rises through the gap, the defect's charge goes from +1 to 0, then −1, then −2. (+1/0) lies 3.60 eV above the valence-band top and 1.13 eV below the conduction-band bottom. (0/−1) lies 3.96 eV above the valence-band top and 0.77 eV below the conduction-band bottom. (−1/−2) lies 4.39 eV above the valence-band top and 0.34 eV below the conduction-band bottom.", "Counting from the valence-band top, the study from r²SCAN's energies, in the same gap, has (+1/0) at 3.72 eV; (0/−1) at 3.77 eV; (−1/−2) at 4.40 eV; (−2/−3) at 4.62 eV. Not all of that study's levels are settled.", "At a charge of +1, it has 4 O at 1.78 Å, where As had 4 O at 1.68 to 1.71 Å. At a charge of 0, with one unpaired electron and 85% of the atoms' spin on one Mo, it has 4 O at 1.77 to 1.91 Å, where As had 4 O at 1.68 to 1.71 Å, and lies 0.3 Å off the site, and 4 O atoms have moved 0.5 to 0.7 Å off their sites. At a charge of −1, it has 4 O at 1.83 to 1.89 Å, where As had 4 O at 1.68 to 1.71 Å, and one O atom has moved 1.4 Å off its site. At a charge of −2, with one unpaired electron and 83% of the atoms' spin on one Mo, it has 4 O at 1.82 to 2.06 Å, where As had 4 O at 1.68 to 1.71 Å, and one O atom has moved 1.5 Å off its site.", "At a charge of +1, HSE06 leaves a force of 0.9 eV/Å, net of any in the perfect cell, on an atom, so that state might gain up to some tenths of an eV by relaxing.", "At a charge of +1 and −3 at least one starting structure didn't settle, or rearranged the whole cell, and is left out. Where Mo has a partly filled d or f shell, its levels are less sure, since its structures and spins come from semilocal functionals, and a hybrid too can misplace such a shell.", "In the study in r²SCAN, the last electron at a charge of −2 is bound hardly more deeply, if at all, than one that traps itself in the perfect crystal, which gains 0.65 eV with its self-interaction avoided. So it may belong or pass to the host, and that charge may not be stable. In such a compound of Pb, HSE06's gap may be too wide as well as too narrow, and the levels' depths err with it.", "The remaining notes are on the crystal's structure and ground state.", "The crystal lies 18 meV per atom above another structure of this formula, one built by analogy with a form of CsPbPO₄, in space group Pnma."], "on_the_method": {"known_error": "Twenty donors' levels were 0.13 eV from measured ones on average, but the eight deeper than 0.1 eV were 0.3 off and the worst 1.2."}}, "run_times": {"this_property": ["Our DFT code, r²SCAN single point (14 atoms, 36 k-points): 9 s on 4 vCPUs (Intel Xeon).", "Our DFT code, HSE06 single point with band energies (14 atoms, 3×3×3 k-mesh, bands at 4 k-points): 77 s on 16 vCPUs (Intel Xeon).", "Our DFT code, r²SCAN single point with band energies (14 atoms, 80 k-points, bands at 4 k-points): 16 s on 4 vCPUs (Intel Xeon).", "Our DFT code, r²SCAN DFPT Γ-point phonons, permittivity and Born charges with their ground state (14 atoms, 36 k-points, further k-points of its own for the field's response): 56 s on 16 vCPUs (Intel Xeon).", "pydefect, finite-size charge corrections, 25 runs: 2 to 3 s each on 4 vCPUs, summing to 52 s.", "Its runs, timed or not, include those on the perfect crystal, and the semilocal search for the defect's structures."]}}